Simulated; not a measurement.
{"formula": "Y6As2PTe3", "space_group": "C2/m", "property": "Bader charges", "method": {"name": "r²SCAN+rVV10, with Bader's analysis of the density", "program": "our DFT code", "known_error": "In our tests on over 100 crystals, our DFT code's and VASP's mean charges of an element differed by 0.01 e in the median, and by about 0.3 e at most, in perchlorates, where our DFT code's match a calculation with all the electrons."}, "notes": ["A Bader charge is not an oxidation state: in a salt it's usually smaller, and in an alloy it also counts how the atoms share the space.", "Our own script averages the atoms' charges, and gives any maximum of the density on a bond between two like atoms of a non-metal or metalloid to those atoms.", "Electrons between the atoms, as in an electride, count as an atom's unless the density has a maximum there.", "The values leave out spin–orbit coupling."], "values": {"mean_charges_e": {"Y": 1.74, "As": -2.0, "P": -2.14, "Te": -1.43}, "mean_basin_volumes_Å3": {"Y": 16.2, "As": 33.8, "P": 31.9, "Te": 39.8}}, "structure": {"cell": {"a": 18.505, "b": 4.156, "c": 8.522, "beta": 105.25}, "sites": [["Y", "4i", 0.1552, 0, 0.0963], ["Y", "4i", 0.173, 0, 0.5646], ["Y", "4i", 0.4944, 0, 0.7768], ["As", "4i", 0.3335, 0, 0.6675], ["P", "2a", 0, 0, 0], ["Te", "2c", 0, 0, 0.5], ["Te", "4i", 0.3317, 0, 0.1667]], "relaxed_in": "r²SCAN+rVV10", "starting_structure": "a calculated one from the Alexandria database"}, "ground_state": {"method": "r²SCAN+rVV10", "program": "our DFT code", "energy_above_hull_meV_per_atom": 12, "magnetic_order": "none"}, "run_times": {"this_property": ["Our DFT code, r²SCAN+rVV10 single point with Bader charges (12 atoms, 288 k-points): 19 s on 16 vCPUs (AMD EPYC)."]}}